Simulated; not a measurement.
{"formula": "SrB2O4", "space_group": "P2_1/c", "property": "Seebeck coefficient against doping and temperature", "of": {"carriers": "electrons"}, "method": {"name": "Boltzmann equation at a constant relaxation time, on HSE06's bands with spin–orbit coupling, as our own script fitted them to its levels and r²SCAN's", "program": "The DFT code and BoltzTraP2 26.3.1", "known_error": "In our only tests with gaps over 1 eV in r²SCAN, on three oxides and TiCoSb, whose gaps reach 2.2 eV, it fell short of all 14 measured coefficients, typically by a third. Our checks add no k-points between the lines that a note describes, so a value can occasionally be off by several times what they show, above all where many bands cross near an edge, as in a supercell."}, "notes": ["Each mass is that of one parabolic band with as many electrons and the same conductivity or Seebeck coefficient.", "The values without an axis are for grains of all orientations side by side. In so low a symmetry the axes are the conductivity's principal ones, which are found anew at each doping and temperature.", "While one sign of carrier conducts, the coefficient depends on how the relaxation time changes with energy, and not on its length. The second set of values has scattering in proportion to the density of states, which in doped crystals missed measurements by more, nearly always falling short, and sometimes had the wrong sign.", "Doping only moves the Fermi level in the static crystal's bands, which is crude at 10²¹ per cm³. Phonon drag and polarons are left out, and whether the crystal can be so doped or so heated isn't calculated.", "The remaining notes are on the crystal's structure and ground state.", "The gap in r²SCAN is typically 20 to 30% too narrow, by our tests."], "caution": "Some of these results are doubtful; see the notes after them.", "values": {"net_doping_per_cm3": [1e+18, 1e+19, 1e+20, 1e+21], "seebeck_coefficient_microvolt_per_K": {"300 K": [-457, -266, -128, -60], "600 K": [-608, -412, -236, -109], "900 K": [-696, -498, -308, -149]}, "seebeck_coefficient_with_scattering_by_density_of_states_microvolt_per_K": {"300 K": [-391, -199, -33, -12], "600 K": [-491, -295, -112, -22], "900 K": [-568, -371, -181, -48]}, "seebeck_coefficient_by_axis_microvolt_per_K": {"best conducting": {"300 K": [-459, -268, -130, -69], "600 K": [-617, -422, -247, -126], "900 K": [-715, -517, -328, -170]}, "second": {"300 K": [-455, -264, -124, -57], "600 K": [-601, -405, -229, -99], "900 K": [-682, -485, -294, -130]}, "third": {"300 K": [-455, -264, -128, -45], "600 K": [-598, -402, -224, -82], "900 K": [-673, -475, -284, -116]}}, "conductivity_over_relaxation_time_1e18_per_ohm_m_s": {"300 K": [0.04, 0.39, 3.5, 23], "600 K": [0.031, 0.31, 2.8, 21], "900 K": [0.024, 0.24, 2.3, 18]}, "conductivity_over_relaxation_time_by_axis_1e18_per_ohm_m_s": {"best conducting": {"300 K": [0.052, 0.52, 4.7, 33], "600 K": [0.042, 0.42, 4.0, 31], "900 K": [0.035, 0.35, 3.4, 30]}, "second": {"300 K": [0.035, 0.35, 3.0, 19], "600 K": [0.026, 0.26, 2.4, 17], "900 K": [0.02, 0.2, 1.9, 14]}, "third": {"300 K": [0.032, 0.31, 2.7, 17], "600 K": [0.024, 0.24, 2.2, 14], "900 K": [0.017, 0.17, 1.6, 11]}}, "fermi_level_above_the_conduction_band_bottom_eV": {"300 K": [-0.07, -0.01, 0.09, 0.24], "600 K": [-0.22, -0.09, 0.04, 0.22], "900 K": [-0.4, -0.22, -0.04, 0.18]}, "conductivity_mass_in_electron_masses": {"300 K": [0.71, 0.72, 0.81, 1.2], "600 K": [0.91, 0.92, 0.99, 1.4], "900 K": [1.2, 1.2, 1.2, 1.5]}, "seebeck_mass_in_electron_masses": {"300 K": [0.75, 0.77, 1.1, 2.0], "600 K": [1.2, 1.2, 1.4, 2.0], "900 K": [1.6, 1.6, 1.7, 2.0]}, "highest_power_factor_over_relaxation_time_1e10_W_per_m_K2_s": {"300 K": 8.9, "600 K": 25, "900 K": 40}, "doping_at_that_power_factor_per_cm3": {"300 K": 5e+20, "600 K": 7e+20, "900 K": 1e+21}, "seebeck_coefficient_at_that_power_factor_microvolt_per_K": {"300 K": -80, "600 K": -126, "900 K": -149}, "with_a_coefficient_of_at_least_100_microvolt_per_K": {"highest_power_factor_over_relaxation_time_1e10_W_per_m_K2_s": {"300 K": 8.1}, "doping_at_that_power_factor_per_cm3": {"300 K": 3e+20}, "seebeck_coefficient_at_that_power_factor_microvolt_per_K": {"300 K": -100}}, "gap_of_these_bands_eV": 8.09}, "structure": {"cell": {"a": 5.369, "b": 11.353, "c": 4.893, "beta": 108.97}, "sites": [["Sr", "4e", 0.1872, 0.1037, 0.3277], ["B", "4e", 0.2711, 0.7289, 0.8001], ["B", "4e", 0.4623, 0.5846, 0.5508], ["O", "4e", 0.1106, 0.7377, 0.9951], ["O", "4e", 0.2908, 0.0108, 0.8607], ["O", "4e", 0.3668, 0.6084, 0.7917], ["O", "4e", 0.4983, 0.69, 0.4071]], "relaxed_in": "r²SCAN", "starting_structure": "a guess, made by putting other elements into another crystal's structure, and relaxing or resizing it with learned potentials"}, "ground_state": {"method": "r²SCAN", "program": "dft", "energy_above_hull_meV_per_atom": 0, "magnetic_order": "none"}, "notes_on_the_results": {"notes": ["The bands are r²SCAN's, corrected by a fit to HSE06's own levels at 37 k-points. Near the edges the fit misses a point that is left out of it by about 2 meV, on average.", "The bands have a gap of 8.09 eV, against a gap of 6.98 eV in r²SCAN with spin–orbit coupling.", "Within 0.3 eV of their bottom, the conduction bands have minima at Γ (one valley) and at a point near k = (0.5, 0, −0.4) (2 valleys, 0.12 eV higher). Here k is in the reciprocal axes of the conventional cell. Valleys with a barrier of under 15 meV between them count as one. Where two bands cross, the interpolation can make the crossing look like a valley.", "The sums count the calculated bands' states within 1.2 eV of the band edges, with BoltzTraP2's limit on the Fermi function's argument (fd._FD_XMAX) set to 60. For the second set, our script finds the mean squared velocity at each energy in bins of 0.005 meV, on up to eight randomly shifted k-meshes.", "BoltzTraP2 interpolated the bands from 927 k-points that symmetry leaves distinct, and misses further points near the edges by about 1 meV. The crystal's lattice planes lie up to 11.4 Å apart, so each k-point near a band edge was put on a line of 16 across the zone, at right angles to those planes. As a check, the sums were repeated with lines of half as many, and with a Fourier series that is smoother from one line to the next, each time with other random shifts. That changes the given tables of Seebeck coefficients and conductivities by 4% or less, with a coefficient's size taken as at least 86 μV/K and at most 500.", "The highest power factor is sought among the dopings of 10¹⁷ to 10²¹ per cm³ that give the coefficient the carriers' own sign, and leave the Fermi level within 0.5 eV of the gap. At 900 K it is still rising at one of those limits. At 300 K its coefficient is under 100 μV/K in size, so the carriers' own conduction of heat would leave a poor thermoelectric."]}, "run_times": {"this_property": ["r²SCAN+SOC single point with band energies, 7 runs (28 atoms, 40 k-points): from 11 s (bands at 7 k-points) to 44 s (bands at 69 k-points) on 16 vCPUs, summing to 3.2 min.", "Gaussian-process model of a hybrid's correction to the bands, 3 runs: 2 s each on 4 vCPUs, summing to 6 s.", "HSE06+SOC single point with band energies, 2 runs (28 atoms, 12 k-points, light settings): 64 s (bands at 12 k-points) and 1.7 min (bands at 18 k-points) on 16 vCPUs (AMD EPYC).", "r²SCAN+SOC single point with band energies, 9 runs (28 atoms, 40 k-points): from 49 s (bands at 82 k-points) to 2.2 min (bands at 83 k-points) on 16 vCPUs (Intel Xeon), summing to 13 min.", "BoltzTraP2, band interpolation and Boltzmann transport, 3 runs (28 atoms, 21 bands): from 56 s to 60 s (both of those: 927 irreducible k-points) on 4 vCPUs (Intel Xeon), summing to 2.9 min.", "BoltzTraP2, band interpolation and search for valleys (28 atoms, 21 bands, 188 irreducible k-points): 4 s on 4 vCPUs (Intel Xeon).", "Together these used 5.2 vCPU-hours."]}}